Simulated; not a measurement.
{"formula": "ScMgPtAu", "space_group": "F-43m", "property": "orbital make-up of the electronic states", "method": {"name": "r²SCAN, with Löwdin's projections of the states", "program": "our DFT code", "known_error": "In our tests on 61 crystals, our DFT code and VASP agreed within 0.05 eV on a centre and 1 point on a share nine times in ten, but another choice of orbitals often changes a share by 10 to 60% of itself, and typically moves a centre by 0.1 eV, or by 0.3 for an early metal's d and 0.7 for a metal's p."}, "notes": ["Our DFT code projects the states on free atoms' orbitals, made orthogonal by Löwdin's method, and our own script averages over energy, so counts and shares are approximate.", "A shell's centre is the mean energy of the middle 80% of its filled states, over all its element's atoms, and its marks are the means around their 10% and 90% points. Its count includes its share of the bonds, so a formally empty shell has one too.", "Energies are from the Fermi level, and states are counted down to −12 eV, or −17 for Sc 3d. A shell may have gaps between its marks, so its centre is a mean and needn't be a level. Weight in a distant band can pull a mark far out, and the centre too.", "Densities of states are of both spins, and are converged to about 5%, except beside narrow peaks and in dips. Those at the Fermi level are averaged over about 0.1 eV, so beside a steep edge they take in its tail.", "The d shell of Sc is wide enough to take in part of the neighbours' states, so its weight in the filled states and at the Fermi level can be too high.", "These states are calculated without spin–orbit coupling, which would split Au 5d and Pt 5d."], "caution": "Some of these results are doubtful; see the notes after them.", "values": {"filled_shells": {"Sc 3d": {"electrons_per_atom": 1.9, "centre_eV": -2.76, "lower_mark_eV": -5.7, "upper_mark_eV": -0.2}, "Pt 5d": {"electrons_per_atom": 9.2, "centre_eV": -3.32, "lower_mark_eV": -4.9, "upper_mark_eV": -2.2}, "Au 5d": {"electrons_per_atom": 9.7, "centre_eV": -5.29, "lower_mark_eV": -5.9, "upper_mark_eV": -3.7}}, "states_at_the_fermi_level_per_eV_per_atom": 0.45, "mean_states_per_eV_per_atom_in_ranges_from_the_fermi_level": {"−1.5 to 0 eV": 0.38, "−0.3 to 0 eV": 0.5, "0 to 0.3 eV": 0.45, "0 to 1.5 eV": 0.45}, "shares_at_the_fermi_level_percent": {"Sc 3d": 43, "Pt 5d": 12, "Au 5d": 4, "the rest": 41}, "states_at_the_fermi_level_per_eV_per_atom_of_its_element": {"Sc 3d": 0.78, "Pt 5d": 0.21, "Au 5d": 0.078}}, "structure": {"cell": {"a": 6.542}, "sites": [["Sc", "4a", 0, 0, 0], ["Mg", "4b", 0.5, 0.5, 0.5], ["Pt", "4c", 0.25, 0.25, 0.25], ["Au", "4d", 0.75, 0.75, 0.75]], "relaxed_in": "r²SCAN", "starting_structure": "a calculated one from the Open Quantum Materials Database"}, "ground_state": {"method": "r²SCAN", "program": "our DFT code", "energy_above_hull_meV_per_atom": 22, "magnetic_order": "none"}, "notes_on_the_results": {"notes": ["Within 1.5 eV of the Fermi level the density of states, per eV and atom and averaged over about 0.1 eV, is highest (0.59) at +0.95 eV. It stays above half of that from −1.33 to +1.38 eV. Within 1.5 eV of the Fermi level it is lowest (0.26) at −1.45 eV.", "The rest of the states lies in shells that aren't named, such as most elements' outer s, or in no orbital, as between the atoms. At the Fermi level it is so large that the named shells are a poor description. Most metals' empty p shells aren't projected on, so their neighbours' counts and shares take in part of that weight."]}, "run_times": {"this_property": ["Our DFT code, r²SCAN single point with density of states (4 atoms, 10×10×10 k-mesh, 17×17×17 k-mesh for the density of states): 17 s on 4 vCPUs (AMD EPYC)."]}}